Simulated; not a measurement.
{"formula": "Re2C", "space_group": "P6_3/mmc", "property": "optical response and colour of a metal", "method": {"name": "r²SCAN", "program": "dft", "known_error": "In our tests on 21 metals, its reflectance near 633 nm missed the measured one by 4 percentage points in the median, but by 19 to 28 in copper, TiN and AuAl₂, and in an earlier test by 38 in VN."}, "notes": ["The spectrum is that of independent particles, without local fields or spin–orbit coupling. The free electrons' damping isn't calculated, but taken as 0.1 eV. The transitions between bands are smeared by 0.1 eV, and their lifetimes, which would smooth peaks and dips, are left out.", "A reflectance is a flat surface's at normal incidence, and the colour is that of its mirror reflection in daylight. They and ε are means over polarisations. The film is free-standing and has that mean ε, and the sunlight is AM1.5G. The sphere is far smaller than the wavelength, and a value for a range is a mean over photon energy.", "The lowest plasmon is taken as the first energy at which ε₁ rises through zero with an ε₂ under 2, or under 5 if that zero is sharp. The strongest peak of energy loss can lie far higher. Over 8 eV ε₁ often grazes zero, so the plasmon can be many eV wide, and another zero could have counted. Its energy hasn't been tested against measurement."], "structure": {"cell": {"a": 2.846, "c": 9.848}, "sites": [["Re", "4f", "1/3", "2/3", 0.6083], ["C", "2c", "1/3", "2/3", 0.25]], "relaxed_in": "r²SCAN", "starting_structure": "a calculated one from the Materials Project"}, "values": {"unscreened_plasma_energy_of_free_electrons_eV": 6.2, "least_unscreened_plasma_energy_over_polarisations_eV": 5.1, "polarisation_of_plasmon_and_onset": "along c", "lowest_plasmon_eV": 11.46, "interband_onset_eV": 0.37, "reflectance_percent": {"450 nm": 54, "550 nm": 48, "633 nm": 46, "650 nm": 46}, "permittivity_at_633_nm": {"ε1": 14, "ε2": 15}, "interband_ε2": {"0.5 eV": 3.1, "0.75 eV": 4.8, "1 eV": 7.0, "1.25 eV": 9.5, "1.5 eV": 16, "2 eV": 15, "3 eV": 20, "5 eV": 19}, "colour_CIELAB": {"L*": 75, "a*": 1, "b*": -5, "C*": 5}, "sunlight_absorbed_by_an_opaque_piece_percent": 48, "daylight_through_a_10_nm_film_percent": 23, "width_of_hyperbolic_range_eV": 0.0, "absorption_of_a_small_sphere_in_water_um2_per_um3": {"400 to 700 nm": 6.8, "700 to 1350 nm": 5.3}, "mean_interband_ε2_from_800_to_2500_nm": 8.1}, "ground_state": {"method": "r²SCAN", "program": "dft", "energy_above_hull_meV_per_atom": 0, "magnetic_order": "none"}, "notes_on_the_results": {"notes": ["The free electrons' plasma energy is 6.20 eV (5.1 across c and 7.9 along c). The plasmon is given for light polarised along c, where the crystal conducts best. That polarisation's ε₁ first rises through zero at 1.28 eV, but with an ε₂ of 19 that is too damped to count as a plasmon. The lowest zero that is sharp, or has little loss, is the plasmon at 11.46 eV.", "Up to 8 eV, the mean ε₂ of the transitions between bands has local peaks of 27 at 2.8 eV and 28 at 3.8 eV. For light polarised along c, the ε₂ of the transitions between bands first reaches 1 at 0.37 eV. A clear window, in which it stays under 1 just above the plasmon, is looked for only where the plasmon lies under 5 eV.", "At 633 nm, depending on the polarisation, it reflects 44% across c and 51% along c, a contrast of 7 points.", "Between 0.5 and 5 eV, a small sphere of it in water absorbs with its most prominent peak at 0.94 eV, where its cross-section for each volume is 8.3 μm² per μm³ and ε is −2.3 + 8.4i for the polarisation that absorbs most. By 5 eV that cross-section has risen further, to 28. The sphere's plasmon needs ε₁ near −3.5 and a small ε₂.", "From 5.28 eV to 6.05 eV, ε₁ is negative for one polarisation and positive for another, and that is the widest of several such stretches. But to count as hyperbolic it has to be larger in size than ε₂ in both, and no such range is 0.05 eV wide. Within that stretch it comes nearest at 5.72 eV, where ε is −4.6 + 16i across c and 1.6 + 16i along c."]}, "run_times": {"this_property": ["r²SCAN single point with independent-particle optics (6 atoms, 1,125 k-points, 44 empty bands): 4.7 min on 4 vCPUs (AMD EPYC)."]}}